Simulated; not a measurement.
{"property": "migration barrier of a dopant or an impurity", "host": "WSe2", "host_structure": "bulk 2H", "guest": "Mo", "defect": "interstitial Mo", "charge": 1, "unpaired_electrons": 5, "choice_of_charge": "A rough first look in r²SCAN tried the charges +4, +3, +2, +1 and 0, and set aside +4, for which it had no lowest form that held its carriers. This one was taken as the lowest of the rest over part of the gap. It needn't be the stable one at a given Fermi level.", "definition": "The highest point of the lowest path that was found on which the guest can travel without end in at least one direction, counted from the defect's lowest form (a form is a relaxed local minimum), at a fixed charge and spin. As for diffusion in equilibrium, the path needn't pass through that form, though a guest that starts there has to get out of it first. The guest may take a host atom's site while that atom stays beside it (within 3.3 Å for the lowest form, unless the path has a lower one, and about 4.7 Å on the way, or 0.3 Å more in the larger cell). It leaves out the energy to form the defect, and any trapping at others.", "method": "Plane-wave PAW DFT in our DFT code, on the host's measured lattice (Schutte et al., 1987, doi:10.1016/0022-4596(87)90057-0), with the supercell fixed and all atoms free, but for one far atom in each layer, whose two coordinates along the layer were fixed to keep the layers in register. Forms were relaxed from many starts and joined by climbing-image elastic bands, in r²SCAN at 420 eV, in 72 sites with one mean-value k-point. The search then went on from its low forms and hops in 192 sites with one mean-value k-point. In all it took 243 relaxations and 156 bands in r²SCAN. r²SCAN's barrier is from single points on the deciding structures, at 520 eV with 2×2×2 k-points. HSE06's adds to each of those the change from r²SCAN to HSE06 in the 72-site cell, where both relaxed the forms and the bands. HSE06 had no search of its own. The number of unpaired electrons was held, and a path on which it changes could be lower. A charged cell has a uniform background, and no correction, which would nearly cancel in a barrier. There is no zero-point, thermal, spin–orbit or added dispersion term.", "known_errors": "Against measured barriers of interstitials, r²SCAN missed 13 in covalent semiconductors, mostly silicon, by 0.11 eV on average (at worst 0.75 too low); 5 of H, Li and He in TiO₂, SnO₂ and In₂O₃ by 0.42 eV on average (at worst 1.15 too low); and 10 loosely measured ones, most in nitrides, by 0.43 eV on average (at worst 1.15 too low). HSE06 did about as well. None was of a halogen or in HfO₂, ZrO₂ or Al₂O₃, and a measured barrier can include trapping or be along a harder direction. The search can miss a lower form or path. A second one, with other random starts and twice the effort, moved 3 of 97 barriers by over 0.1 eV. VASP, on the same structures, came within 0.02 eV of 18 r²SCAN barriers of closed-shell defects in hosts with a gap, on average, and 0.11 at worst.", "migration_barrier_eV": {"r2SCAN": 0.69, "HSE06": 0.58}, "r2SCAN_barrier_is_for_travel": "within the (0 0 1) plane", "directions": {"about": "These are r²SCAN's as relaxed, and those by extent count from form A. Directions and planes are in the conventional cell, and stand for their equivalents, which together may span more dimensions than one path does. All but the lowest had a lighter search, and so are upper bounds.", "r2SCAN_barriers_by_extent_of_travel_eV": {"within the (0 0 1) plane": 0.69}}, "path": {"about": "Structures and energies here are r²SCAN's as relaxed, before the final single points, and energies count from form A. A letter stands for all of a form's copies by symmetry, and a hop may be taken either way. Up to five of the lowest forms are listed, with those on the path. Other atoms than those named may lie well off their sites.", "forms": {"A": {"r2SCAN_energy_eV": 0.0, "is": "Mo between the sites. Nearest to the guest are 6 Se at 2.58 to 2.59 Å."}, "B": {"r2SCAN_energy_eV": 0.28, "is": "Mo between the sites. Nearest to the guest are 4 Se at 2.38 to 2.45 Å and 1 W at 2.94 Å."}, "C": {"r2SCAN_energy_eV": 2.9, "is": "Mo between the sites. Nearest to the guest are 1 Se at 2.26 Å, 2 W at 2.45 to 2.46 Å, 2 Se at 2.53 to 2.54 Å and 1 Se at 2.79 Å."}, "D": {"r2SCAN_energy_eV": 3.03, "is": "Mo between the sites, with a displaced W atom 2.5 Å from it. Nearest to the guest are 4 Se at 2.47 to 2.61 Å, 3 W at 2.49 to 2.59 Å and 2 Se at 2.87 to 2.88 Å."}, "E": {"r2SCAN_energy_eV": 4.29, "is": "Mo between the sites. Nearest to the guest are 2 W at 2.36 Å, 2 Se at 2.38 Å, 1 W at 2.79 Å and 4 Se at 2.88 to 2.89 Å."}}, "hops": [{"hop": 1, "between": ["A", "B"], "largest_moves": "Mo by 1.9 Å", "r2SCAN_energies_along_it_eV": [0.0, 0.23, 0.69, 0.5, 0.31, 0.28], "is_the_highest": true}], "a_sequence_of_hops_that_repeats": [1, 1], "at_the_highest_saddle": "Nearest to the guest are 3 Se at 2.40 to 2.43 Å."}, "other_spins_with_energies_over_this_lowest_form": [{"unpaired_electrons": 3, "lowest_form_eV": {"r2SCAN_in_the_smaller_cell": 0.32}, "top_of_its_path_eV": {"r2SCAN_in_the_smaller_cell": 1.0}}, {"unpaired_electrons": 1, "lowest_form_eV": {"r2SCAN_in_the_smaller_cell": 0.25}, "top_of_its_path_eV": {"r2SCAN_in_the_smaller_cell": 1.08}}], "r2SCAN_as_relaxed_by_sites_in_the_supercell_eV": {"72": 0.78, "192": 0.69, "72, for the larger cell's form and saddle": 0.77}, "structures": {"about": "The cells are the host's measured ones. The atoms are those within 4.5 Å of the guest, in Å from it, as r²SCAN relaxed them. The saddle needn't lie beside the lowest form.", "space_group": "P6_3/mmc (194)", "conventional_cell_ang": [[3.282, 0.0, 0.0], [-1.641, 2.842, 0.0], [0.0, 0.0, 12.96]], "supercell_ang": [[13.128, 0.0, 0.0], [-6.564, 11.369, 0.0], [0.0, 0.0, 25.92]], "lowest_form": ["Mo 0.00 0.00 0.00", "Se 0.00 -1.96 -1.69", "Se 0.00 1.96 1.69", "Se -1.70 0.99 -1.68", "Se 1.69 -0.98 1.69", "Se 1.70 0.98 -1.69", "Se -1.70 -0.98 1.69", "W -1.66 -0.95 -3.32", "W 1.66 -0.95 -3.32", "W 0.00 1.91 -3.32", "W 1.65 0.95 3.33", "W -1.66 0.95 3.33", "W 0.00 -1.91 3.33", "Se 3.28 1.89 1.64", "Se -3.28 -1.89 -1.63", "Se 3.28 -1.89 -1.63", "Se -3.28 1.89 1.64", "Se 0.00 3.79 -1.63", "Se 0.00 -3.79 1.64"], "highest_saddle": ["Mo 0.00 0.00 0.00", "Se 0.00 1.03 2.16", "Se 1.84 -0.17 -1.57", "Se -1.84 -0.17 -1.57", "Se 0.00 2.70 -1.43", "Se 1.62 -1.86 1.88", "Se -1.62 -1.86 1.88", "W 0.00 0.80 -3.12", "Se 0.00 -2.91 -1.49", "Se 3.26 0.93 1.89", "Se -3.27 0.93 1.89", "W 1.69 -0.02 3.63", "W -1.69 -0.02 3.63", "W 1.66 -2.04 -3.20", "W -1.66 -2.04 -3.20"]}, "warnings_in_any_run_including_those_set_aside": {"cutoff_below_recommended": "The cutoff of 420 eV is below the recommended 500 eV.", "lost_moment": "An atom or the cell lost its initial magnetic moment.", "changed_spin": "The magnetic moment of an atom or the cell changed by 0.2 Bohr magnetons between two SCF runs.", "changed_orbitals": "An atom's p, d or f electrons moved to other orbitals or atoms between two SCF runs.", "neb_end_point": "The last end point has a residual force of 0.068 eV/Å, so the barrier from this end point is underestimated.", "neb_electronic_states": "The barrier may be based on energies from two different electronic states.", "barrier_in_doubt": "The path is highest at an end point, so it has no barrier, to the accuracy of force_tolerance."}, "run_times": ["a first look at one charge, with several r²SCAN relaxations side by side, in our DFT code (73 atoms): 1,541 s on 16 vCPUs (AMD EPYC).", "a stretch of the search, which is many r²SCAN relaxations and elastic bands, in our DFT code, 17 runs (73 atoms): 3,516 to 9,174 s each on 16 vCPUs (AMD EPYC).", "r²SCAN single point, in our DFT code, 10 runs (73 atoms): 32 to 83 s each on 16 vCPUs (AMD EPYC).", "a stretch of the search, which is many r²SCAN relaxations and elastic bands, in our DFT code, 3 runs (193 atoms): 5,242 to 18,173 s each on 32 vCPUs (Intel Xeon).", "r²SCAN single point, at the higher cutoff and on the finer mesh, in our DFT code, 2 runs (193 atoms): 741 to 870 s each on 32 vCPUs (AMD EPYC, Intel Xeon).", "relaxations in r²SCAN and then in HSE06, in our DFT code (73 atoms): 353 s on 16 vCPUs (AMD EPYC).", "elastic bands in r²SCAN and then in HSE06, with their ends' relaxations, in our DFT code (73 atoms): 1,150 s on 16 vCPUs (AMD EPYC).", "HSE06 single point, in our DFT code (73 atoms): 247 s on 16 vCPUs (AMD EPYC)."]}